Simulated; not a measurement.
{"formula": "Ca2SiO3Cl2", "space_group": "I4/m", "property": "elastic stiffness", "method": {"name": "r²SCAN, from the stresses under small strains with the atoms relaxed, at 0 K", "program": "dft", "known_error": "In our tests of r²SCAN on semiconductors and insulators without moments, the bulk modulus was typically 6% from the measured one (167 crystals), and the shear modulus 4%, mostly too high (57)."}, "notes": ["The remaining notes are on the crystal's structure and ground state.", "A measured crystal that otherwise matches it is reported with a distortion to a lower symmetry, which the calculated one lacks.", "The gap in r²SCAN is typically 20 to 30% too narrow, by our tests."], "caution": "Some of these results are doubtful; see the notes after them.", "structure": {"cell": {"a": 10.701, "c": 9.355}, "sites": [["Ca", "16i", 0.0805, 0.2522, 0.2349], ["Si", "8h", 0.312, 0.3969, 0], ["O", "8h", 0.3274, 0.5502, 0], ["O", "16i", 0.1369, 0.7501, 0.3491], ["Cl", "4d", 0, 0.5, 0.25], ["Cl", "4e", 0, 0, 0.2126], ["Cl", "8h", 0.0803, 0.7423, 0]], "relaxed_in": "r²SCAN", "starting_structure": "a measured one from the Crystallography Open Database"}, "values": {"bulk_modulus_GPa": null, "shear_modulus_GPa": null, "young_modulus_GPa": null, "poisson_ratio": null, "elastically_stable": null, "elastic_constants_GPa": null, "density_g_per_cm3": 2.82}, "ground_state": {"method": "r²SCAN", "program": "dft", "energy_above_hull_meV_per_atom": 0, "magnetic_order": "none"}, "notes_on_the_results": {"notes": ["A strain of about 1% moves atoms by up to 0.19 Å, too far for the stresses to be taken as linear in it, so there are no reliable elastic constants. The crystal is very soft along that motion, or unstable. Atoms of the site Cl1, counting that element's sites in the structure's order, move furthest, one of them roughly along c, under the strain ε₃ = −1%, ε₄ = −1.5%, ε₆ = −1.5% (x along a and y in the plane of a and b).", "A linear fit to the stresses all the same gives, in GPa, C₁₁ = 129, C₁₂ = 53.6, C₁₃ = 36.7, C₃₃ = 109, C₄₄ = 28.5, C₆₆ = 9.6, C₁₆ = −19.6 (atoms relaxed under strains of about 1%, x along a and y in the plane of a and b). By those the crystal would be mechanically unstable, but such a fit can't show that it is. These numbers may be far off, and don't count as results.", "The remaining notes are on the crystal's structure and ground state.", "The crystal's relaxation began in space group I4 with 32 atoms in the primitive cell, and ended within 0.03 Å of the higher symmetry of space group I4/m."]}, "run_times": {"this_property": ["r²SCAN relaxation in a fixed cell for the elastic constants, 4 runs (32 atoms, 32 k-points): from 38 s (6 steps) to 67 s (7 steps) on 16 vCPUs (AMD EPYC), summing to 3.5 min."]}}